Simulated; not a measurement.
{"formula": "K2Cu2ThS4", "space_group": "C2/m", "property": "band gap", "method": {"name": "HSE06, without phonons or spin–orbit coupling, but for the values that name the coupling", "program": "dft", "known_error": "In our tests on 80 compounds of Cu or Ag, HSE06 missed the measured gap by 0.35 eV on average, and was usually too narrow."}, "notes": ["The change that spin–orbit coupling makes to the gap is from HSE06 made self-consistent with it."], "structure": {"cell": {"a": 14.533, "b": 4.013, "c": 7.617, "beta": 110.18}, "sites": [["K", "4i", 0.1378, 0, 0.566], ["Cu", "4i", 0.3185, 0, 0.012], ["Th", "2a", 0, 0, 0], ["S", "4i", 0.2028, 0, 0.1728], ["S", "4i", 0.4767, 0, 0.2376]], "relaxed_in": "r²SCAN", "starting_structure": "a measured one from the Crystallography Open Database"}, "values": {"band_gap_eV": 1.95, "gap_type": "direct", "valence_top_at": "Γ", "conduction_bottom_at": "Γ", "least_direct_gap_eV": 1.95, "band_gap_with_spin_orbit_eV": 1.95, "least_direct_gap_with_spin_orbit_eV": 1.95}, "measured": ["The measured optical gap is 2.17 eV, at an unstated temperature, by optical spectroscopy, taken here to be of the form with space group C2/m (Selby et al., Inorganic Chemistry, 2005).", "A measured optical gap includes the effect of vibrations, which usually narrow it, by as much as 1 eV in the widest gaps. The exciton's binding lowers it too, and only some calculations include that. It can lie above a calculated one where the gap is indirect or forbidden, or where it is read from a Tauc plot, which depends on the kind of transition that is assumed."], "ground_state": {"method": "r²SCAN", "program": "dft", "energy_above_hull_meV_per_atom": 1, "band_gap_eV": 1.3, "band_gap_with_spin_orbit_eV": 1.28, "magnetic_order": "none"}, "run_times": {"this_property": ["HSE06 single point with band energies (9 atoms, 80 k-points, bands at 2 k-points): 35 s on 16 vCPUs (AMD EPYC).", "HSE06 single point (9 atoms, 16 k-points): 10 s on 16 vCPUs (AMD EPYC).", "HSE06+SOC single point (9 atoms, 16 k-points): 46 s on 16 vCPUs (AMD EPYC).", "Together these used 24 vCPU-minutes."]}}